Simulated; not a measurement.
{"formula": "YCrO4", "space_group": "I4_1/amd", "property": "relaxed structure and ground state", "method": {"name": "rVV10", "program": "VASP 6.6.1", "in_general": "The crystal is relaxed with density functional theory in VASP, a plane-wave PAW code, using rVV10, a nonlocal van der Waals functional, with spin. DFT starts from a learned potential's guess (PET-MAD or PET-OMat) where that lies near the starting structure, and from the starting structure too where the guess goes far. A few collinear magnetic orders are tried wherever a moment survives, and the relaxation keeps the starting symmetry unless such an order lowers it. All this is at 0 K, for perfectly ordered crystals, without zero-point energy, spin–orbit coupling or a Hubbard U. VASP gives the energies, forces and stresses, and our own optimiser moves the atoms and the cell, with the stress corrected for the finite cutoff.", "caveats": ["This functional's exchange is a GGA's, which makes a magnetic insulator's gap far too narrow, or closes it. In our test rev-vdW-DF2 gave NiCl₂ 1.0 eV, where HSE06 gave 4.2.", "The ground state's runs didn't search the filling of the open d or f shell, so a state of lower energy, perhaps with a gap, may have been missed."]}, "notes": ["This functional's exchange is a GGA's, which makes a magnetic insulator's gap far too narrow, or closes it. In our test rev-vdW-DF2 gave NiCl₂ 1.0 eV, where HSE06 gave 4.2."], "structure": {"origin_choice": 2, "cell": {"a": 7.158, "c": 6.322}, "sites": [["Y", "4a", 0, 0.75, 0.125], ["Cr", "4b", 0, 0.25, 0.375], ["O", "16h", 0, 0.0657, 0.2017]], "relaxed_in": "rVV10", "starting_structure": "a measured one from the Crystallography Open Database", "before_relaxation": {"space_group": "I4_1/amd", "origin_choice": 2, "cell": {"a": 7.112, "c": 6.251}, "sites": [["Y", "4a", 0, 0.75, 0.125], ["Cr", "4b", 0, 0.25, 0.375], ["O", "16h", 0, 0.068, 0.207]]}}, "values": {"volume_Å3_per_atom": 13.5, "density_g_per_cm3": 4.2, "formation_energy_eV_per_atom": -2.831, "band_gap_eV": 0.0, "magnetic_order": "ferromagnetic", "net_spin_moment_μB_per_formula_unit": 1.0, "largest_atomic_spin_moment_μB": 0.74}, "measured": ["Measured at an unlisted temperature: a = 7.112 Å and c = 6.251 Å (Comptes Rendus Hebdomadaires des Seances de l'Academie des Sciences 259, 411, 1964; COD 1008143). The relaxed volume is 2.5% larger. In the measured cell, the relaxed fractional coordinates put every atom within 0.04 Å of its measured place."], "notes_on_the_results": {"notes": ["Relaxed YCrO₄: space group I4_1/amd, 12 atoms in the primitive cell, 13.50 Å³ per atom, 4.20 g/cm³", "Neighbours: Y has 8 O (4 at 2.31 and 4 at 2.45 Å) [distorted YO₈ triangular dodecahedron]. Cr has 4 O at 1.71 Å [CrO₄ tetrahedron, angles 101 to 114°]. O has 1 Cr at 1.71 Å and 2 Y at 2.31 and 2.45 Å. The shortest Y–Cr distance is 3.16 Å, Y–Y 3.91 Å and Cr–Cr 3.91 Å.", "Formation energy: −2.831 eV per atom, from hcp Y (space group P6_3/mmc), antiferromagnetic bcc Cr (space group Im-3m) and O₂ molecules.", "Magnetism: ferromagnetic, with a net moment of 1.00 μB per formula unit (μ₀M = 0.144 T). The moments within atomic spheres, whose radii are about 0.4 of each atom's shortest bond and so grow with it, are Cr 0.74 μB.", "This is the lowest state found from 18 collinear starts. On the structure relaxed from parallel spins, rougher runs with fewer k-points give the states these energies in meV per Cr, by the share of Cr–Cr pairs that are opposed: parallel, 0; 1/4 at 3.91 Å, 1/4 at 5.94 Å and half at 5.97 Å, +12.9; 1/4 at 3.91 Å, 3/4 at 5.94 Å and half at 5.97 Å, +16.5; half at 3.91 Å, half at 5.94 Å and half at 5.97 Å, +19.6; all at 3.91 Å, all at 5.94 Å and none at 5.97 Å, +34. With the full k-points, and relaxed only where that promised a gain, the best other state of short period lies 15.0 meV per Cr higher. An order that turns over less often, as with two layers up and two down, or unevenly, as with one spin in four, lies closer to parallel spins, at +10.5 meV per Cr with the full k-points, but isn't counted as the best other state. The list leaves out further states, from +19.6 up.", "The Cr ions lie on a symmetry axis with their d level partly filled. Uniform strains that split it led to no clearly lower state, but no run started from a Jahn–Teller distortion that alternates from ion to ion. So rVV10 could have missed a gap that needs such a distortion, or an order of the orbitals or charges.", "Band gap (rVV10): none, so it is a metal. The density of states at the Fermi level, averaged over about 0.1 eV, is 0.73 per eV per atom. Its spin polarisation is 100%, in favour of the majority spin. It is a half-metal: the minority spin has a gap of 2.56 eV, with the Fermi level 2.36 eV above the gap's lower edge."]}, "run_times": {"this_calculation": ["VASP, rVV10 single point, 16 runs (12 atoms): from 54 s (3×3×3 k-mesh, spin-polarised, light settings) to 7.8 min (4×4×4 k-mesh, spin-polarised, light settings) on 16 vCPUs, summing to 43 min.", "VASP, rVV10 single point, 11 runs (spin-polarised): from 3.7 min (24 atoms, 36 k-points, light settings) to 99 min (48 atoms, 32 k-points, light settings) on 32 vCPUs, summing to 4.2 h.", "The learned potential PET-OMat, finite-difference Hessian to precondition DFT's relaxation, 4 runs: from 7 s (12 atoms) to 12 s (24 atoms) on 4 vCPUs, summing to 37 s.", "VASP, rVV10 relaxation, 3 runs (12 atoms, spin-polarised): from 6.8 min (5×5×5 k-mesh, 3 steps) to 39 min (5×5×5 k-mesh, 6 steps) on 16 vCPUs (Intel Xeon), summing to 62 min.", "VASP, rVV10 relaxation (24 atoms, 192 k-points, spin-polarised, 7 steps): 77 min on 32 vCPUs (AMD EPYC).", "VASP, rVV10 single point with band energies (12 atoms, 384 k-points, bands at 104 k-points, spin-polarised): 9.6 min on 16 vCPUs (AMD EPYC).", "Together these used 206 vCPU-hours."]}}